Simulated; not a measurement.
{"formula": "Ca3InP3", "space_group": "Pnma", "property": "phonon spectrum", "method": {"name": "harmonic phonons by finite displacements in r²SCAN", "program": "The DFT code for the forces and phonopy 4.13 for the interpolation, with our own scripts for the force constants and sums", "known_error": "In our tests of r²SCAN on insulators without moments, the highest optical frequency at Γ, without any longitudinal shift, was typically 1.3% from the measured one (91 crystals) and the entropy at 298 K 1.2% (62), with nine in ten within about 6 and 4%, but one soft polar mode was 30% too low."}, "notes": ["The force constants are from frozen waves at 8 distinct wavevectors, on a superlattice that is at least 8 Å across.", "The LO–TO splitting is from Born charges and ε∞ found by perturbation theory with r²SCAN.", "The optical frequencies at Γ are without the shift of the longitudinal modes.", "On a superlattice under 10 Å across the displacements may be off by 5% or more, since it has few of the long waves on which they rest.", "The sums over the modes are given whether or not the crystal survives to each temperature, and leave out anharmonicity and thermal expansion.", "An instability between the calculated wavevectors could be missed, as could a weak one to a uniform strain.", "The Debye temperature is that of a Debye spectrum with the same mean frequency, and can lie far from the usual one, which rests on the sound waves.", "The dispersion's lines are in the reciprocal axes of the conventional cell, and run from Γ up to the wave that doubles the primitive cell. A point with * is interpolated, which is least sure for the lowest branches, and can make a real mode imaginary. At ζ = 0 the longitudinal modes have their shift for that direction. On a superlattice under 10 Å across, a low mode with * can be off by half or more, as one was in our test of HfVGe.", "Wavevectors q are in the reciprocal axes of the conventional cell.", "The remaining notes are on the crystal's structure and ground state.", "The gap in r²SCAN is typically 20 to 30% too narrow, by our tests."], "structure": {"cell": {"a": 12.064, "b": 4.145, "c": 13.512}, "sites": [["Ca", "4c", 0.0665, 0.25, 0.1016], ["Ca", "4c", 0.2698, 0.25, 0.2896], ["Ca", "4c", 0.3471, 0.25, 0.0053], ["In", "4c", 0.0508, 0.25, 0.7], ["P", "4c", 0.0511, 0.25, 0.367], ["P", "4c", 0.1028, 0.25, 0.8865], ["P", "4c", 0.2526, 0.25, 0.6287]], "relaxed_in": "r²SCAN", "starting_structure": "a calculated one from the Materials Project"}, "values": {"has_imaginary_modes": false, "highest_frequency_cm-1": 338, "optical_frequencies_at_gamma_cm-1": [56, 65, 66, 69, 69, 73, 81, 82, 85, 85, 89, 93, 108, 108, 110, 113, 115, 116, 116, 119, 122, 127, 131, 132, 133, 135, 136, 143, 149, 154, 158, 158, 159, 162, 162, 163, 166, 176, 180, 186, 188, 195, 204, 211, 212, 213, 214, 215, 218, 220, 221, 223, 229, 232, 233, 233, 237, 239, 241, 241, 243, 247, 250, 250, 266, 270, 273, 274, 276, 277, 282, 287, 287, 293, 294, 303, 316, 318, 320, 328, 328], "highest_longitudinal_frequency_at_gamma_cm-1": 338, "frequencies_at_zone_boundary_cm-1": {"q = (0, 0, 1/2)": [37, 37, 41, 41, 57, 57, 66, 66, 69, 69, 82, 82, 94, 94, 102, 102, 106, 106, 114, 114, 115, 115, 122, 122, 131, 131, 134, 134, 139, 139, 149, 149, 155, 155, 158, 158, 162, 162, 166, 166, 175, 175, 194, 194, 199, 199, 210, 210, 214, 214, 218, 218, 221, 221, 231, 231, 232, 232, 238, 238, 239, 239, 242, 242, 251, 251, 267, 267, 273, 273, 277, 277, 277, 277, 289, 289, 293, 293, 322, 322, 322, 322, 327, 327], "q = (1/2, 0, 0)": [42, 42, 42, 42, 62, 62, 71, 71, 71, 71, 83, 83, 89, 89, 100, 100, 103, 103, 114, 114, 117, 117, 126, 126, 130, 130, 131, 131, 141, 141, 146, 146, 153, 153, 153, 153, 163, 163, 165, 165, 172, 172, 182, 182, 208, 208, 211, 211, 215, 215, 216, 216, 218, 218, 227, 227, 231, 231, 234, 234, 237, 237, 247, 247, 257, 257, 268, 268, 273, 273, 277, 277, 279, 279, 290, 290, 301, 301, 314, 314, 319, 319, 337, 337], "q = (1/2, 0, 1/2)": [46, 46, 48, 48, 54, 54, 58, 58, 70, 70, 85, 85, 99, 99, 105, 105, 106, 106, 114, 114, 118, 118, 126, 126, 128, 128, 128, 128, 134, 134, 148, 148, 155, 155, 157, 157, 161, 161, 162, 162, 172, 172, 187, 187, 203, 203, 210, 210, 216, 216, 217, 217, 219, 219, 228, 228, 235, 235, 237, 237, 237, 237, 240, 240, 256, 256, 269, 269, 273, 273, 277, 277, 281, 281, 286, 286, 300, 300, 312, 312, 327, 327, 331, 331], "q = (1/2, 1/2, 0)": [75, 75, 75, 75, 84, 84, 84, 84, 98, 98, 98, 98, 120, 120, 120, 120, 126, 126, 126, 126, 140, 140, 140, 140, 147, 147, 147, 147, 162, 162, 162, 162, 169, 169, 169, 169, 177, 177, 177, 177, 183, 183, 183, 183, 204, 204, 204, 204, 215, 215, 215, 215, 225, 225, 225, 225, 234, 234, 234, 234, 257, 257, 257, 257, 262, 262, 262, 262, 265, 265, 265, 265, 290, 290, 290, 290, 296, 296, 296, 296, 314, 314, 314, 314], "q = (0, 1/2, 0)": [77, 77, 78, 78, 79, 79, 92, 92, 92, 92, 98, 98, 112, 112, 121, 121, 124, 124, 124, 124, 138, 138, 142, 142, 149, 149, 157, 157, 160, 160, 164, 164, 169, 169, 169, 169, 172, 172, 180, 180, 180, 180, 189, 189, 204, 204, 205, 205, 215, 215, 215, 215, 218, 218, 228, 228, 229, 229, 237, 237, 255, 255, 260, 260, 260, 260, 261, 261, 266, 266, 267, 267, 289, 289, 291, 291, 295, 295, 297, 297, 311, 311, 318, 318], "q = (0, 1/2, 1/2)": [78, 78, 85, 85, 86, 86, 86, 86, 89, 89, 93, 93, 106, 106, 123, 123, 126, 126, 127, 127, 139, 139, 143, 143, 150, 150, 158, 158, 159, 159, 161, 161, 165, 165, 169, 169, 174, 174, 180, 180, 184, 184, 188, 188, 202, 202, 202, 202, 216, 216, 216, 216, 219, 219, 229, 229, 229, 229, 235, 235, 256, 256, 259, 259, 260, 260, 260, 260, 263, 263, 270, 270, 289, 289, 290, 290, 295, 295, 296, 296, 311, 311, 318, 318], "q = (1/2, 1/2, 1/2)": [82, 82, 82, 82, 83, 83, 83, 83, 90, 90, 90, 90, 122, 122, 122, 122, 127, 127, 127, 127, 138, 138, 138, 138, 148, 148, 148, 148, 160, 160, 160, 160, 169, 169, 169, 169, 178, 178, 178, 178, 185, 185, 185, 185, 201, 201, 201, 201, 215, 215, 215, 215, 224, 224, 224, 224, 235, 235, 235, 235, 257, 257, 257, 257, 259, 259, 259, 259, 267, 267, 267, 267, 290, 290, 290, 290, 296, 296, 296, 296, 314, 314, 314, 314]}, "dispersion_cm-1": {"(ζ, 0, 0)": {"ζ = 0": [0, 0, 0, 56, 65, 66, 69, 71, 73, 81, 82, 85, 85, 89, 93, 108, 110, 110, 113, 115, 116, 116, 119, 122, 127, 131, 133, 133, 135, 136, 143, 149, 154, 158, 159, 159, 162, 162, 163, 166, 177, 180, 186, 188, 195, 204, 211, 212, 213, 214, 215, 218, 220, 221, 223, 229, 232, 233, 233, 237, 239, 241, 243, 247, 250, 250, 266, 270, 273, 274, 276, 277, 280, 282, 287, 290, 294, 303, 315, 316, 318, 328, 328, 338], "ζ = 1/4*": [22, 22, 34, 57, 58, 67, 68, 68, 73, 80, 81, 85, 85, 91, 95, 101, 106, 112, 115, 116, 116, 118, 119, 121, 128, 130, 131, 134, 136, 138, 142, 150, 152, 156, 158, 159, 162, 163, 163, 168, 174, 174, 178, 187, 205, 207, 209, 214, 214, 214, 215, 218, 219, 220, 220, 230, 233, 234, 234, 236, 237, 239, 239, 250, 253, 255, 267, 269, 273, 273, 276, 277, 279, 281, 288, 293, 293, 304, 315, 316, 318, 322, 334, 338], "ζ = 1/2": [42, 42, 42, 42, 62, 62, 71, 71, 71, 71, 83, 83, 89, 89, 100, 100, 103, 103, 114, 114, 117, 117, 126, 126, 130, 130, 131, 131, 141, 141, 146, 146, 153, 153, 153, 153, 163, 163, 165, 165, 172, 172, 182, 182, 208, 208, 211, 211, 215, 215, 216, 216, 218, 218, 227, 227, 231, 231, 234, 234, 237, 237, 247, 247, 257, 257, 268, 268, 273, 273, 277, 277, 279, 279, 290, 290, 301, 301, 314, 314, 319, 319, 337, 337]}, "(0, ζ, 0)": {"ζ = 0": [0, 0, 0, 56, 65, 66, 69, 69, 73, 81, 82, 85, 85, 89, 93, 108, 108, 110, 113, 115, 116, 116, 119, 122, 127, 131, 132, 133, 135, 136, 143, 149, 154, 158, 158, 159, 162, 162, 163, 166, 176, 180, 186, 188, 195, 204, 211, 212, 214, 215, 215, 218, 220, 221, 223, 229, 232, 233, 233, 239, 241, 241, 243, 247, 250, 250, 261, 266, 270, 274, 276, 277, 282, 287, 287, 293, 294, 303, 316, 318, 320, 328, 328, 335], "ζ = 1/4*": [63, 63, 70, 71, 72, 75, 77, 79, 84, 85, 87, 93, 95, 98, 106, 114, 117, 119, 124, 127, 131, 133, 140, 141, 142, 144, 144, 144, 148, 152, 157, 158, 158, 160, 161, 164, 171, 173, 173, 179, 183, 184, 186, 197, 198, 198, 198, 204, 206, 209, 212, 218, 221, 225, 228, 231, 232, 236, 238, 239, 245, 246, 246, 251, 254, 257, 258, 260, 267, 269, 275, 280, 287, 288, 292, 293, 298, 302, 304, 307, 307, 307, 311, 328], "ζ = 1/2": [77, 77, 78, 78, 79, 79, 92, 92, 92, 92, 98, 98, 112, 112, 121, 121, 124, 124, 124, 124, 138, 138, 142, 142, 149, 149, 157, 157, 160, 160, 164, 164, 169, 169, 169, 169, 172, 172, 180, 180, 180, 180, 189, 189, 204, 204, 205, 205, 215, 215, 215, 215, 218, 218, 228, 228, 229, 229, 237, 237, 255, 255, 260, 260, 260, 260, 261, 261, 266, 266, 267, 267, 289, 289, 291, 291, 295, 295, 297, 297, 311, 311, 318, 318]}, "(0, 0, ζ)": {"ζ = 0": [0, 0, 0, 56, 65, 66, 69, 73, 76, 81, 82, 85, 85, 89, 93, 108, 108, 110, 113, 115, 116, 116, 119, 126, 127, 131, 132, 133, 135, 136, 143, 149, 154, 158, 158, 162, 162, 162, 163, 166, 176, 180, 186, 188, 204, 211, 212, 212, 213, 214, 215, 220, 221, 222, 223, 232, 233, 233, 237, 239, 241, 241, 242, 243, 247, 250, 266, 266, 270, 273, 274, 276, 277, 287, 287, 293, 293, 294, 316, 318, 320, 325, 328, 332], "ζ = 1/4*": [20, 21, 29, 51, 58, 66, 67, 70, 72, 77, 81, 82, 91, 92, 98, 103, 106, 109, 114, 115, 115, 116, 120, 125, 127, 130, 133, 134, 134, 144, 145, 151, 151, 157, 157, 160, 162, 162, 163, 163, 177, 183, 187, 188, 201, 209, 210, 213, 213, 214, 215, 220, 220, 221, 227, 232, 233, 233, 237, 239, 239, 241, 241, 243, 249, 251, 266, 269, 270, 273, 273, 276, 277, 284, 287, 292, 293, 294, 318, 319, 322, 324, 327, 330], "ζ = 1/2": [37, 37, 41, 41, 57, 57, 66, 66, 69, 69, 82, 82, 94, 94, 102, 102, 106, 106, 114, 114, 115, 115, 122, 122, 131, 131, 134, 134, 139, 139, 149, 149, 155, 155, 158, 158, 162, 162, 166, 166, 175, 175, 194, 194, 199, 199, 210, 210, 214, 214, 218, 218, 221, 221, 231, 231, 232, 232, 238, 238, 239, 239, 242, 242, 251, 251, 267, 267, 273, 273, 277, 277, 277, 277, 289, 289, 293, 293, 322, 322, 322, 322, 327, 327]}}, "density_of_states": {"bin_width_cm-1": 20, "percent_of_modes": [0, 0, 2, 6, 7, 5, 9, 10, 8, 6, 8, 9, 7, 7, 8, 5, 2]}, "mean_frequency_cm-1": 188, "mean_frequency_by_element_cm-1": {"Ca": 169, "In": 123, "P": 230}, "debye_temperature_of_the_mean_frequency_K": 362, "widest_gap_cm-1": 0, "zero_point_energy_meV_per_atom": 35.1, "vibrational_free_energy_meV_per_atom": {"50 K": 35, "100 K": 32, "200 K": 15, "298 K": -12, "600 K": -137, "1000 K": -362}, "vibrational_entropy_J_per_K_mol_atoms": {"50 K": 2.5, "100 K": 9.3, "200 K": 21.8, "298 K": 30.7, "600 K": 47.4, "1000 K": 60.0}, "isochoric_heat_capacity_J_per_K_mol_atoms": {"50 K": 5.7, "100 K": 14.2, "200 K": 21.1, "298 K": 23.1, "600 K": 24.5, "1000 K": 24.8}, "isochoric_specific_heat_at_298_K_J_per_g_K": 0.493, "mean_on_site_force_constant_N_per_m": {"Ca": 74, "In": 135, "P": 106}, "rms_displacement_along_one_axis_at_298_K_Å": {"Ca": 0.103, "In": 0.093, "P": 0.095}, "rms_displacement_along_one_axis_at_0_K_Å": {"Ca": 0.054, "In": 0.039, "P": 0.053}, "rms_displacement_by_axis_at_298_K_Å": {"Ca": {"a": 0.102, "b": 0.099, "c": 0.108}, "In": {"a": 0.097, "b": 0.087, "c": 0.094}, "P": {"a": 0.093, "b": 0.088, "c": 0.103}}}, "ground_state": {"method": "r²SCAN", "program": "dft", "energy_above_hull_meV_per_atom": 0, "magnetic_order": "none"}, "notes_on_the_results": {"notes": ["The zone's boundary is listed only where a wave doubles the cell. The softest mode there has 39% of its kinetic energy on In, 34% on Ca and 27% on P, and moves the atoms mostly along a.", "The spectrum has no gap wider than 6 cm⁻¹."]}, "run_times": {"this_property": ["r²SCAN single point, 115 runs: from 19 s (28 atoms, 48 k-points) to 2.9 min (56 atoms, 24 k-points) on 16 vCPUs, summing to 1.8 h.", "r²SCAN DFPT permittivity and Born charges with their ground state (28 atoms, 40 k-points, 176-point k-mesh for the density and further k-points of its own for the field's response): 4.3 min on 16 vCPUs (AMD EPYC).", "phonopy, phonon spectrum and thermal properties from given force constants (28 atoms): 4 s on 4 vCPUs (AMD EPYC).", "phonopy, phonon density of states from given force constants (28 atoms): 2 s on 4 vCPUs (AMD EPYC).", "phonopy, phonon dispersion from given force constants (28 atoms): 2 s on 4 vCPUs (AMD EPYC).", "Together these used 30 vCPU-hours."]}}